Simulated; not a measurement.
{"formula": "Y3Rh2AuZn3", "space_group": "P-62m", "property": "optical response and colour of a metal", "method": {"name": "r²SCAN", "program": "dft", "known_error": "In our tests on 21 metals, its reflectance near 633 nm missed the measured one by 4 percentage points in the median, but by 19 to 28 in copper, TiN and AuAl₂, and in an earlier test by 38 in VN."}, "notes": ["The spectrum is that of independent particles, without local fields or spin–orbit coupling. The free electrons' damping isn't calculated, but taken as 0.1 eV. The transitions between bands are smeared by 0.1 eV, and their lifetimes, which would smooth peaks and dips, are left out.", "A reflectance is a flat surface's at normal incidence, and the colour is that of its mirror reflection in daylight. They and ε are means over polarisations. The film is free-standing and has that mean ε, and the sunlight is AM1.5G. The sphere is far smaller than the wavelength, and a value for a range is a mean over photon energy. The dip is the lowest clear local minimum from 390 to 750 nm, and its place is only rough.", "The lowest plasmon is taken as the first energy at which ε₁ rises through zero with an ε₂ under 2, or under 5 if that zero is sharp. The strongest peak of energy loss can lie far higher. Over 8 eV ε₁ often grazes zero, so the plasmon can be many eV wide, and another zero could have counted. Its energy hasn't been tested against measurement."], "structure": {"cell": {"a": 7.248, "c": 3.828}, "sites": [["Y", "3f", 0.4101, 0, 0], ["Rh", "2d", "1/3", "2/3", 0.5], ["Au", "1a", 0, 0, 0], ["Zn", "3g", 0.7367, 0, 0.5]], "relaxed_in": "r²SCAN", "starting_structure": "a calculated one from the Open Quantum Materials Database"}, "values": {"unscreened_plasma_energy_of_free_electrons_eV": 3.58, "least_unscreened_plasma_energy_over_polarisations_eV": 2.84, "polarisation_of_plasmon_and_onset": "along c", "lowest_plasmon_eV": 12.64, "interband_onset_eV": null, "reflectance_percent": {"450 nm": 54, "550 nm": 52, "633 nm": 56, "650 nm": 56}, "permittivity_at_633_nm": {"ε1": -3.1, "ε2": 17}, "dip_in_reflectance": {"wavelength_nm": 530, "reflectance_percent": 51}, "interband_ε2": {"0.5 eV": 96, "0.75 eV": 60, "1 eV": 44, "1.25 eV": 39, "1.5 eV": 24, "2 eV": 16, "3 eV": 14, "5 eV": 6.1}, "plasmonic_quality_−ε1/ε2_at_633_nm": 0.19, "colour_CIELAB": {"L*": 78, "a*": 3, "b*": -1, "C*": 3}, "sunlight_absorbed_by_an_opaque_piece_percent": 37, "daylight_through_a_10_nm_film_percent": 27, "width_of_hyperbolic_range_eV": 0.0, "absorption_of_a_small_sphere_in_water_um2_per_um3": {"400 to 700 nm": 17, "700 to 1350 nm": 4.8}, "mean_interband_ε2_from_800_to_2500_nm": 49}, "ground_state": {"method": "r²SCAN", "program": "dft", "energy_above_hull_meV_per_atom": 19, "magnetic_order": "none"}, "notes_on_the_results": {"notes": ["The free electrons' plasma energy is 3.58 eV (2.8 across c and 4.7 along c). The plasmon is given for light polarised along c, where the crystal conducts best. That polarisation's ε₁ first rises through zero at 1.77 eV, but with an ε₂ of 17 that is too damped to count as a plasmon. The lowest zero that is sharp, or has little loss, is the plasmon at 12.64 eV.", "For light polarised along c, the ε₂ of the transitions between bands is already over 1 at 0.3 eV, the lowest energy that is looked at, so no onset is given. A clear window, in which it stays under 1 just above the plasmon, is looked for only where the plasmon lies under 5 eV.", "At 633 nm, by axis, ε is −5.0 + 14i across c and 0.70 + 21i along c. Depending on the polarisation, it reflects 56% across c and 54% along c, a contrast of 2 points.", "The absorption of a small sphere of it in water has no strong, clear peak between 0.5 and 5 eV, but rises to 83 μm² per μm³ by 5 eV. The sphere's plasmon needs ε₁ near −3.5 and a small ε₂.", "From 1.77 eV to 1.99 eV, ε₁ is negative for one polarisation and positive for another, and that is the widest of several such stretches. But to count as hyperbolic it has to be larger in size than ε₂ in both, and no such range is 0.05 eV wide. Within that stretch it comes nearest at 1.88 eV, where ε is −5.9 + 14i across c and 1.9 + 20i along c."]}, "run_times": {"this_property": ["r²SCAN single point with independent-particle optics (9 atoms, 396 k-points, 139 bands, k·p interpolation between the k-points): 97 s on 4 vCPUs (AMD EPYC)."]}}